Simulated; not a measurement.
{"formula": "CaAgAs", "space_group": "P6_3mc", "property": "orbital make-up of the electronic states", "method": {"name": "r²SCAN, with Löwdin's projections of the states", "program": "our DFT code", "known_error": "In our tests on 61 crystals, our DFT code and VASP agreed within 0.05 eV on a centre and 1 point on a share nine times in ten, but another choice of orbitals often changes a share by 10 to 60% of itself, and typically moves a centre by 0.1 eV, or by 0.3 for an early metal's d and 0.7 for a metal's p."}, "notes": ["Our DFT code projects the states on free atoms' orbitals, made orthogonal by Löwdin's method, and our own script averages over energy, so counts and shares are approximate.", "A shell's centre is the mean energy of the middle 80% of its filled states, over all its element's atoms, and its marks are the means around their 10% and 90% points. Its count includes its share of the bonds, so a formally empty shell has one too.", "Energies are from the valence-band top, and states are counted down to −12 eV, or −17 for As 4s and As 4p. A shell may have gaps between its marks, so its centre is a mean and needn't be a level. Weight in a distant band can pull a mark far out, and the centre too.", "The shares of the highest filled and the lowest empty state are means over any states that are degenerate with them. Those within 0.3 eV can differ, since a flatter band nearby can outweigh that state.", "The rest of the states lies in shells that aren't named, such as most elements' outer s, or in no orbital, as between the atoms. At the lowest empty state it is so large that the named shells are a poor description. Most metals' empty p shells aren't projected on, so their neighbours' counts and shares take in part of that weight.", "The empty d shell of Ca is projected on for the shares, and not for the counts.", "The d shell of Ca is wide enough to take in part of the neighbours' states, so its weight in the filled states can be too high."], "caution": "Some of these results are doubtful; see the notes after them.", "structure": {"cell": {"a": 4.466, "c": 7.684}, "sites": [["Ca", "2a", 0, 0, 0], ["Ag", "2b", "1/3", "2/3", 0.232], ["As", "2b", "1/3", "2/3", 0.7798]], "relaxed_in": "r²SCAN", "starting_structure": "a calculated one from the Open Quantum Materials Database"}, "values": {"filled_shells": {"Ag 4d": {"electrons_per_atom": 9.9, "centre_eV": -5.56, "lower_mark_eV": -6.2, "upper_mark_eV": -4.3}, "As 4s": {"electrons_per_atom": 1.8, "centre_eV": -11.45, "lower_mark_eV": -11.8, "upper_mark_eV": -7.7}, "As 4p": {"electrons_per_atom": 4.7, "centre_eV": -3.03, "lower_mark_eV": -6.0, "upper_mark_eV": -1.4}}, "shares_within_0.3_eV_of_the_valence_band_top_percent": {"As 4p": 72, "Ag 4d": 15, "Ca 3d": 9, "the rest": 4}, "shares_within_0.3_eV_of_the_conduction_band_bottom_percent": {"As 4s": 31, "As 4p": 16, "Ca 3d": 12, "Ag 4d": 2, "the rest": 39}, "shares_of_the_highest_filled_state_percent": {"As 4p": 78, "Ag 4d": 16, "Ca 3d": 3, "the rest": 3}, "shares_of_the_lowest_empty_state_percent": {"As 4s": 39, "As 4p": 11, "Ca 3d": 3, "Ag 4d": 2, "the rest": 44}}, "ground_state": {"method": "r²SCAN", "program": "our DFT code", "energy_above_hull_meV_per_atom": 41, "magnetic_order": "none"}, "notes_on_the_results": {"notes": ["At the conduction-band bottom the band is so light that few k-points lie near it, so the shares within 0.3 eV of it may be off by 10 points.", "The remaining notes are on the crystal's structure and ground state.", "The crystal lies 41 meV per atom above another structure of this formula, a measured one (COD 7209305) in space group P-62m.", "In r²SCAN, a gap as narrow as this crystal's is often half the real one, or less."]}, "run_times": {"this_property": ["Our DFT code, r²SCAN single point with density of states, 2 runs (6 atoms, 256 k-points, 1,568-point k-mesh for the density of states): 43 to 68 s each on 4 vCPUs (Intel Xeon).", "Of these, the runs added for the analysis of the shells (methods run: r²SCAN) used 4.5 vCPU-minutes.", "Of these, the runs added for the analysis of the band edges (methods run: r²SCAN) used 2.9 vCPU-minutes.", "A calculation may also rest on runs that weren't added for it."]}}